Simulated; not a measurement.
{"formula": "BiFeO3", "space_group": "R3m", "property": "Raman spectrum", "method": {"name": "harmonic modes at Γ, from force constants by displacements in r²SCAN+U, and Born charges and Raman tensors by perturbation theory in PBEsol, with Placzek's formula for a powder's areas at 532 nm and 300 K, off resonance", "program": "The DFT code, with our own scripts for the modes, their symmetries and their areas", "known_error": "In our tests on 11 magnets with a gap, ten of them with a U, half of 62 measured Raman lines were met within 1.2%, and nine in ten within 3.8%."}, "notes": ["Strongest means of largest area. Widths aren't calculated, and a narrow line may stand taller.", "At third order the DFT code takes a magnet only in a GGA without a U, whose gap is usually far too narrow, and the response may then be several times too large. So the lines' areas, the permittivity and any longitudinal frequency are unsettled, and nothing that rests on them counts as a value.", "Only a few kinds of bond are examined in naming a mode's motion, so it may also stretch others.", "Polar modes are given at their transverse frequencies, with only the Raman area that is scattered within about 15 cm⁻¹ of those. Their longitudinal and oblique waves scatter at other frequencies, and are left out of the lines, the total and the shares.", "Scattering by magnons is left out.", "Wavevectors q are in the reciprocal axes of the conventional cell.", "The vibrations are calculated without spin–orbit coupling, which can shift them with such heavy atoms.", "The remaining notes are on the crystal's structure and ground state.", "A real form can lie above another if it is made at high pressure or temperature. DFT can also misrank two forms, as r²SCAN puts rutile above anatase, and hcp Co above bcc.", "In our tests on oxides, the gap in r²SCAN with a U missed measured ones by 0.5 eV on average, and was about as often too wide as too narrow.", "r²SCAN+U can choose the wrong magnetic order, or give one to a crystal that really has none."], "caution": "Some of these results are doubtful; see the notes after them.", "values": {"lines_allowed_by_symmetry": 7, "strongest_line_cm-1": null, "strongest_line_percent_of_area": null, "strongest_line_efficiency_1e-9_per_cm_per_sr": null, "total_efficiency_1e-9_per_cm_per_sr": null, "lines": [{"frequency_cm-1": 137, "symmetry": "E", "area_percent_of_strongest": null, "kinetic_energy_and_motion": "O 45%, Bi 30%, Fe 25%"}, {"frequency_cm-1": 206, "symmetry": "A1", "area_percent_of_strongest": null, "kinetic_energy_and_motion": "Fe 65%, Bi 28%"}, {"frequency_cm-1": 260, "symmetry": "E", "area_percent_of_strongest": null, "kinetic_energy_and_motion": "Fe 51%, O 48%"}, {"frequency_cm-1": 363, "symmetry": "A1", "area_percent_of_strongest": null, "kinetic_energy_and_motion": "O 79%, Fe 16%; stretches Fe–O"}, {"frequency_cm-1": 416, "symmetry": "E", "area_percent_of_strongest": null, "kinetic_energy_and_motion": "O 98%"}, {"frequency_cm-1": 529, "symmetry": "E", "area_percent_of_strongest": null, "kinetic_energy_and_motion": "O 94%; stretches Fe–O"}, {"frequency_cm-1": 617, "symmetry": "A1", "area_percent_of_strongest": null, "kinetic_energy_and_motion": "O 98%; stretches Fe–O"}], "optical_modes_by_where_symmetry_allows_them": {"Raman and infrared": "3A1 + 4E", "neither Raman nor infrared": "A2"}, "mean_electronic_permittivity_in_PBEsol": null}, "structure": {"cell": {"a": 5.625, "c": 7.113}, "sites": [["Bi", "3a", 0, 0, 0], ["Fe", "3a", 0, 0, 0.4245], ["O", "9b", 0.1575, 0.8425, 0.2181]], "relaxed_in": "r²SCAN+U (U = 2.5 eV on Fe)", "starting_structure": "a calculated one from the Materials Project"}, "ground_state": {"method": "r²SCAN+U", "program": "dft", "energy_above_hull_meV_per_atom": 23, "magnetic_order": "antiferromagnetic"}, "notes_on_the_results": {"notes": ["By the unsettled areas, the line of largest area, at 260 cm⁻¹ and of symmetry E, has an efficiency of 6656 × 10⁻⁹ per cm and steradian, and 48% of the area of all the transverse lines. Together, they have 14008 × 10⁻⁹ per cm and steradian.", "With a least direct gap of only 0.67 eV in PBEsol, the Raman strengths are rough, and in our test a gap of 1.2 eV gave ZnO the wrong strongest line. They grow fast as a gap narrows, so any error in the gap shows in them, and a laser of 2.33 eV that is near the real gap, or above it, gives other strengths, by resonance.", "Its harmonic spectrum, by frozen waves, has a mode of 120i cm⁻¹ at q = (0, 0, 3/2), so the crystal may distort at 0 K, and all of this is for the undistorted structure.", "The remaining notes are on the crystal's structure and ground state.", "Another structure of this formula, a measured one (COD 2102909) in space group R3c, lies 20 meV per atom below the crystal."]}, "run_times": {"this_property": ["r²SCAN+U finite-difference Γ-point phonons with their ground state (10 atoms, 5×5×5 k-mesh, spin-polarised): 2.4 min on 16 vCPUs (Intel Xeon).", "PBEsol single point, 4 runs (10 atoms, spin-polarised): from 6 s (4×4×4 k-mesh) to 10 s (7×7×7 k-mesh) on 4 vCPUs (AMD EPYC), summing to 30 s.", "PBEsol DFPT Raman tensors and χ⁽²⁾ with their ground state (10 atoms, 4×4×4 k-mesh, 8×8×8 k-mesh for the field's response in a reduced basis, spin-polarised): 39 min on 16 vCPUs (AMD EPYC).", "PBEsol DFPT permittivity and Born charges with their ground state (10 atoms, 5×5×5 k-mesh, further k-points of its own for the field's response, spin-polarised): 18 s on 16 vCPUs (AMD EPYC).", "PBEsol single point with band energies (10 atoms, 7×7×7 k-mesh, bands at 112 k-points, spin-polarised): 11 s on 16 vCPUs (AMD EPYC).", "PBEsol single point with band energies (10 atoms, 7×7×7 k-mesh, bands at 3 k-points, spin-polarised): 10 s on 4 vCPUs (AMD EPYC).", "Together these used 11 vCPU-hours."]}}